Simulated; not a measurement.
{"formula": "ScMnGe", "space_group": "P-62m", "property": "dilute substitutional solute", "of": {"solute": "Se"}, "method": {"name": "r²SCAN supercell, relaxed in a fixed cell and corrected for its strain", "program": "dft", "known_error": "In pure non-magnetic metals, plain r²SCAN missed 22 measured heats of solution by 0.13 eV on average and up to 0.5, 32 changes of volume by 0.6 Å³ and up to 3.8, with transition metals' the worst, and 18 bindings with a vacancy by 0.07 eV and up to 0.2, and all three heats at saturation were 0.3 to 0.7 eV too high; no compound was checked; no magnet was checked in this functional."}, "notes": ["One atom of Se took the place of one of Ge or Mn or Sc in an antiferromagnetic supercell of 72 atoms that repeats every 10.4 Å, and the atoms were relaxed in the fixed cell. Each of nine unlike sites was calculated.", "An element's sites are numbered in the order in which the structure lists them.", "The remaining notes are on the crystal's structure and ground state.", "r²SCAN can give a metal moments that are too large, or that the real one lacks, and can choose the wrong order.", "r²SCAN's large moments on Mn made several metals' volumes over 5% too large in our tests."], "caution": "The crystal's structure or ground state is in some doubt; see the notes after the results.", "structure": {"cell": {"a": 6.725, "c": 3.966}, "sites": [["Sc", "3f", 0.4185, 0, 0], ["Mn", "3g", 0.7583, 0, 0.5], ["Ge", "1a", 0, 0, 0], ["Ge", "2d", "1/3", "2/3", 0.5]], "relaxed_in": "r²SCAN", "starting_structure": "a calculated one from the Materials Project"}, "values": {"replaces": "Ge", "site": ["Ge", "2d", "1/3", "2/3", 0.5], "heat_of_solution_from_its_element_eV": -1.99, "chemical_potential_of_the_replaced_atom_for_that_heat_from_its_element_eV": -1.44, "heat_of_solution_at_saturation_eV": 1.19, "change_of_volume_Å3_per_solute_atom": -0.8}, "ground_state": {"method": "r²SCAN", "program": "dft", "energy_above_hull_meV_per_atom": 0, "magnetic_order": "antiferromagnetic"}, "notes_on_the_results": {"notes": ["Its heat of solution on Ge2 is −1.99 eV, counted from trigonal Se (space group P3_121), so dissolving it gives off heat. That is for the growth of the host that favours the solute most, with a chemical potential, counted from the element at 0 K, of −1.44 eV for Ge, in equilibrium with elemental Mn and solid Sc₅Ge₃ from the Materials Project. The heat would be −1.98 eV on Ge2, −1.59 eV on Ge1, 0.59 eV on Mn, 0.60 eV on Mn, 0.65 eV on Mn, 1.10 eV on Sc, 1.11 eV on Sc and 1.20 eV on Sc, in the growth that favours each. So those differences needn't be site preferences. The Se prefers the site of Ge2 to that of Mn by 2.83 eV where the host is grown poorest in Ge, the site of Ge2 to that of Mn by 1.30 eV where it is poorest in Mn, and the site of Ge2 to that of Mn by 1.35 eV where it is poorest in Sc. At saturation the heat on Ge2 is 1.19 eV, with chemical potentials, counted from the elements at 0 K, of −2.48 eV for Se and −0.75 eV for Ge, in equilibrium with elemental Mn and solid Sc₃GeSe₂ from OQMD. That heat depends on how stable solid Sc₃GeSe₂ really is, for which only a predicted structure was used. The higher the heat at saturation, the less dissolves.", "With the Se on Ge2, relaxing moves the nearest atoms: 3 Mn by 0.06 Å outwards on average; 6 Sc by 0.03 Å outwards. The Se ends 0.07 Å off the site, and as nearest neighbours has 3 Mn at 2.60 to 2.79 Å and 6 Sc at 2.83 to 2.88 Å. By the cell's stress and the host's bulk modulus, each atom of Se would shrink the crystal by 0.8 Å³, or 4% of a mean atom's volume. The Se itself has next to no moment. The cell has a net moment of 1.06 μB.", "On Ge2 the Se would change the volume by −1.4 Å³, and has 3 Mn at 2.61 to 2.68 Å and 6 Sc at 2.85 Å. On Ge1 it would change the volume by +0.2 Å³, and has 6 Mn at 2.60 Å and 3 Sc at 2.74 to 2.82 Å. On Mn it would change the volume by +12.0 Å³, ends 0.51 Å off the site, and has 2 Ge at 2.51 to 2.99 Å, 4 Sc at 2.78 Å and 1 Mn at 2.91 Å. On Mn it would change the volume by +14.0 Å³, ends 0.71 Å off the site, and has 1 Ge at 2.42 Å, 4 Sc at 2.69 to 2.80 Å and 1 Mn at 2.83 Å. On Sc it would change the volume by +9.5 Å³, ends 0.81 Å off the site, and has 2 Mn at 2.63 Å, 2 Ge at 2.63 Å and 2 Sc at 2.70 to 3.01 Å.", "No site between the atoms was calculated. Each cell was relaxed again after the Se had been pushed 0.3 Å off its place, so that no symmetry could hold it. That gained no more than 0.02 eV. A lower form may still have been missed. Zero-point motion and the entropy of vibrations are left out.", "The remaining notes are on the crystal's structure and ground state.", "In its magnetic order, a distortion strains the crystal by up to 0.4% and shifts atoms by up to 0.03 Å, which is averaged out in the structure that is given."]}, "run_times": {"this_property": ["Choice of a supercell: 3 s on 16 vCPUs (AMD EPYC).", "r²SCAN single point (18 atoms, 512 k-points, spin-polarised): 79 s on 16 vCPUs (AMD EPYC).", "r²SCAN single point, 11 runs (spin-polarised): from 63 s (18 atoms, 512 k-points) to 9.8 min (72 atoms, 128 k-points) on 16 vCPUs (AMD EPYC), summing to 74 min.", "r²SCAN relaxation in a fixed cell, 27 runs (72 atoms, 18 k-points, spin-polarised): from 2.2 min (4 steps) to 12 min (5 steps) on 16 vCPUs (AMD EPYC), summing to 1.9 h.", "Together these used 50 vCPU-hours.", "Its runs, timed or not, include those on the perfect crystal, but not any shared ones behind its elements' energies and its competing phases."]}}